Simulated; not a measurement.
{"formula": "Sc5As4P", "space_group": "I4/m", "property": "optical response and colour of a metal", "method": {"name": "r²SCAN", "program": "dft", "known_error": "In our tests on 21 metals, its reflectance near 633 nm missed the measured one by 4 percentage points in the median, but by 19 to 28 in copper, TiN and AuAl₂, and in an earlier test by 38 in VN."}, "notes": ["The spectrum is that of independent particles, without local fields or spin–orbit coupling. The free electrons' damping isn't calculated, but taken as 0.1 eV. The transitions between bands are smeared by 0.1 eV, and their lifetimes, which would smooth peaks and dips, are left out.", "A reflectance is a flat surface's at normal incidence, and the colour is that of its mirror reflection in daylight. They and ε are means over polarisations. The film is free-standing and has that mean ε, and the sunlight is AM1.5G. The sphere is far smaller than the wavelength, and a value for a range is a mean over photon energy.", "The lowest plasmon is taken as the first energy at which ε₁ rises through zero with an ε₂ under 2, or under 5 if that zero is sharp. The strongest peak of energy loss can lie far higher."], "values": {"unscreened_plasma_energy_of_free_electrons_eV": 2.63, "polarisation_of_plasmon_and_onset": "none, as they are those of the mean ε", "lowest_plasmon_eV": 0.63, "interband_onset_eV": null, "width_of_clear_window_above_plasmon_eV": 0.0, "reflectance_percent": {"450 nm": 40, "550 nm": 42, "633 nm": 43, "650 nm": 43}, "permittivity_at_633_nm": {"ε1": 8.5, "ε2": 14}, "interband_ε2": {"0.5 eV": 3.2, "0.75 eV": 0.66, "1 eV": 4.1, "1.25 eV": 15, "1.5 eV": 16, "2 eV": 14, "3 eV": 12, "5 eV": 8.5}, "colour_CIELAB": {"L*": 71, "a*": 0, "b*": 2, "C*": 2}, "sunlight_absorbed_by_an_opaque_piece_percent": 58, "daylight_through_a_10_nm_film_percent": 31, "width_of_hyperbolic_range_eV": 0.0, "absorption_of_a_small_sphere_in_water_um2_per_um3": {"400 to 700 nm": 12, "700 to 1350 nm": 3.7}, "mean_interband_ε2_from_800_to_2500_nm": 7.9}, "structure": {"cell": {"a": 8.605, "c": 5.447}, "sites": [["Sc", "2a", 0, 0, 0], ["Sc", "8h", 0.2047, 0.4013, 0], ["As", "8h", 0.0987, 0.6997, 0], ["P", "2b", 0, 0, 0.5]], "relaxed_in": "r²SCAN", "starting_structure": "a calculated one from the Alexandria database"}, "ground_state": {"method": "r²SCAN", "program": "dft", "energy_above_hull_meV_per_atom": 4, "magnetic_order": "none"}, "notes_on_the_results": {"notes": ["With the transitions between bands, the lowest plasmon lies at 0.63 eV, where the mean ε₁ rises through zero and ε₂, with the free electrons' part, is 4.1. With such a loss a zero counts only if its width is under a fifth of its energy, and this one's width is 0.12 eV, which depends on the assumed damping.", "Up to 8 eV, the mean ε₂ of the transitions between bands has local peaks of 16 at 1.5 eV and 8.2 at 7.0 eV. It is already over 1 at 0.3 eV, the lowest energy that is looked at, so no onset is given. But it falls under 1 higher up. Counting only energies below 5 eV, it stays there longest from 0.68 eV, and that stretch ends at 0.90 eV. It is over 1 at the plasmon, so no clear window, in which it would stay under 1, opens there.", "Between 0.5 and 5 eV, a small sphere of it in water absorbs with its most prominent peak at 0.60 eV, where its cross-section for each volume is 12 μm² per μm³ and ε is −2.2 + 4.7i. By 5 eV that cross-section has risen further, to 61. The sphere's plasmon needs ε₁ near −3.5 and a small ε₂."]}, "run_times": {"this_property": ["r²SCAN single point with independent-particle optics (10 atoms, 320 k-points, 80-point k-mesh for the optics, 145 bands, k·p interpolation between the k-points): 75 s on 4 vCPUs (AMD EPYC)."]}}